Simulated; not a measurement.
{"formula": "MoNi6Au", "space_group": "P4/mmm", "property": "relaxed structure and formation energy", "method": {"name": "r²SCAN", "program": "dft", "known_error": "On magnetic metals in our tests, it missed measured formation enthalpies by 0.08 eV per atom and volumes by 2% on average. Its competing phases and elements may have used any of our builds. Put on one zero, their energies agreed within 0.13 meV per atom in nine of ten, but about one magnetic run in fifty ended in another state."}, "notes": ["A learned potential took the relaxation's first steps, and DFT finished it. No distortion of lower symmetry was looked for, except any that an order of spins or orbitals brings, so the crystal may be unstable against one.", "The values with spin–orbit coupling rest on a further run, with no atom moved and the spins started along c. All the others leave it out.", "The hull is built from a list of measured and predicted phases of these elements, in the same method. Most of those were relaxed by a learned potential and then loosely by DFT, which in a few left the potential's cell as it was.", "In our tests the cohesive energies of 22 transition metals missed by 0.4 eV per atom on average, and a compound carries its elements' errors in proportion.", "The states at the Fermi level are averaged over about 0.1 eV.", "A label such as Ni1 counts that element's sites, in the structure's order.", "The formation energy is relative to bcc Mo, ferromagnetic fcc Ni and fcc Au.", "Our list of phases has no other structure of this formula, so none was compared."], "caution": "Some of these results are doubtful; see the notes after them.", "structure": {"cell": {"a": 3.621, "c": 7.245}, "sites": [["Mo", "1a", 0, 0, 0], ["Ni", "1c", 0.5, 0.5, 0], ["Ni", "1d", 0.5, 0.5, 0.5], ["Ni", "4i", 0, 0.5, 0.2372], ["Au", "1b", 0, 0, 0.5]], "relaxed_in": "r²SCAN", "before_relaxation": {"source": "a guess, made by putting other elements into a known structure and scaling its cell", "space_group": "P4/mmm", "cell": {"a": 3.651, "c": 7.161}, "sites": [["Mo", "1a", 0, 0, 0], ["Ni", "1c", 0.5, 0.5, 0], ["Ni", "1d", 0.5, 0.5, 0.5], ["Ni", "4i", 0, 0.5, 0.2502], ["Au", "1b", 0, 0, 0.5]]}}, "values": {"formation_energy_eV_per_atom": 0.02, "energy_above_hull_meV_per_atom": 47, "cohesive_energy_eV_per_atom": 4.6, "band_gap_eV": 0.0, "states_at_fermi_level_per_eV_per_atom": 0.45, "unenhanced_sommerfeld_coefficient_mJ_per_K2_per_mol_of_atoms": 1.05, "density_g_per_cm3": 11.28, "volume_Å3_per_atom": 11.87, "magnetic_order": "antiferromagnetic", "kind_of_order_is_decided_in_this_method": false, "net_moment_μB_per_formula_unit": 0.0, "formation_energy_with_spin_orbit_eV_per_atom": 0.011, "band_gap_with_spin_orbit_eV": 0.0, "states_at_fermi_level_with_spin_orbit_per_eV_per_atom": 0.45, "dimensions_of_bonding": 3, "is_polar": false, "nearest_neighbours_Å": {"Mo–Ni": 2.5, "Ni–Ni": 2.5, "Ni–Au": 2.56}, "neighbours": {"Mo": "12 Ni (8 at 2.50 and 4 at 2.56 Å) [cuboctahedron]", "Ni1": "8 Ni at 2.50 Å and 4 Mo at 2.56 Å [cuboctahedron]", "Ni2": "4 Au at 2.56 Å and 8 Ni at 2.63 Å [cuboctahedron]", "Ni3": "2 Mo at 2.50 Å, 8 Ni (2 at 2.50, 4 at 2.56 and 2 at 2.63 Å) and 2 Au at 2.63 Å [cuboctahedron]", "Au": "12 Ni (4 at 2.56 and 8 at 2.63 Å) [cuboctahedron]"}, "shortest_distances_of_other_pairs_Å": {"Mo–Mo": 3.62, "Au–Au": 3.62, "Mo–Au": 3.62}, "lowest_mixture_of_other_formulas": [{"formula": "MoNi3", "space_group": "Pmmn", "share_of_atoms": 0.5, "formation_energy_eV_per_atom": -0.054, "structure_is_from": "the Materials Project"}, {"formula": "Ni", "share_of_atoms": 0.375}, {"formula": "Au", "share_of_atoms": 0.125}], "energy_above_that_mixture_meV_per_atom": 47}, "notes_on_the_results": {"notes": ["The magnetic order is undecided, since the lowest states are too close to rank with confidence. DFT often gives a metal weak moments that the real one lacks, so this one's may not be real."]}, "run_times": {"relaxation_and_ground_state": ["The learned potential PET-OMat, first guess at the structure, which DFT may not use (8 atoms): 12 s on 4 vCPUs (Intel Xeon).", "r²SCAN single point, 15 runs: from 9 s (8 atoms, 384 k-points, light settings) to 37 s (8 atoms, 968 k-points, spin-polarised) on 4 vCPUs (AMD EPYC), summing to 5.4 min.", "r²SCAN single point, 3 runs (16 atoms, spin-polarised): from 20 s (250 k-points, light settings) to 26 s (484 k-points) on 16 vCPUs (AMD EPYC), summing to 71 s.", "r²SCAN relaxation (8 atoms, 384 k-points, 6 steps): 21 s on 4 vCPUs (AMD EPYC).", "r²SCAN single point, 2 runs (spin-polarised, light settings): 52 s (16 atoms, 192 k-points) and 3.3 min (32 atoms, 128 k-points) on 16 vCPUs (AMD EPYC).", "r²SCAN single point with band energies (16 atoms, 484 k-points, bands at 130 k-points, spin-polarised): 41 s on 16 vCPUs (AMD EPYC).", "r²SCAN single point with density of states (16 atoms, 98 k-points, 784-point k-mesh for the density of states, spin-polarised): 20 s on 16 vCPUs (AMD EPYC).", "r²SCAN+SOC single point with density of states (16 atoms, 98 k-points, 784-point k-mesh for the density of states): 79 s on 16 vCPUs (AMD EPYC).", "Together these used 2.4 vCPU-hours."]}}